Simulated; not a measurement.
{"formula": "C8H11N3O4Zn", "space_group": "P-1", "property": "electric field gradients and quadrupole couplings", "method": {"name": "r²SCAN+rVV10", "program": "dft", "known_error": "In our tests on 74 crystals, 83 quadrupole couplings of various elements lay typically 10% from the measured ones, and within 25% four times in five, though small ones can be far off."}, "notes": ["The gradients are for atoms at rest. Vzz is the tensor's principal value of largest size. A coupling is the size of eQVzz/h, for the isotope's tabulated quadrupole moment Q (Stone, IAEA, INDC(NDS)-0833, 2021). A site's number counts its element's sites in the structure's order.", "Our tests had no ²H, and no ¹⁴N in a molecule. Where water or a CH₃, NH₃ or NH₄ group turns, a measured coupling is an average, and can be far smaller.", "The remaining notes are on the crystal's structure and ground state.", "In a crystal of molecules, the gap in r²SCAN+rVV10 was typically 35 to 45% narrower than by G₀W₀ in our tests."], "caution": "Some of these results are doubtful; see the notes after them.", "values": {"sites": {"Zn": {"Vzz_1e21_V_per_m2": 2.98, "asymmetry": 0.17, "isotope": "67Zn", "quadrupole_coupling_size_MHz": 8.8, "highest_NQR_line_MHz": 2.62}, "C1": {"Vzz_1e21_V_per_m2": 3.98, "asymmetry": 0.49}, "C2": {"Vzz_1e21_V_per_m2": 0.77, "asymmetry": 0.95}, "C3": {"Vzz_1e21_V_per_m2": 2.37, "asymmetry": 0.38}, "C4": {"Vzz_1e21_V_per_m2": 3.98, "asymmetry": 0.5}, "C5": {"Vzz_1e21_V_per_m2": 2.17, "asymmetry": 0.1}, "C6": {"Vzz_1e21_V_per_m2": 3.99, "asymmetry": 0.76}, "C7": {"Vzz_1e21_V_per_m2": 0.8, "asymmetry": 1.0}, "C8": {"Vzz_1e21_V_per_m2": 4.19, "asymmetry": 0.45}, "O1": {"Vzz_1e21_V_per_m2": -11.6, "asymmetry": 0.76, "isotope": "17O", "quadrupole_coupling_size_MHz": 7.16, "highest_NQR_line_MHz": 1.97}, "O2": {"Vzz_1e21_V_per_m2": 10.5, "asymmetry": 0.97, "isotope": "17O", "quadrupole_coupling_size_MHz": 6.51, "highest_NQR_line_MHz": 1.73}, "O3": {"Vzz_1e21_V_per_m2": 10.4, "asymmetry": 0.98, "isotope": "17O", "quadrupole_coupling_size_MHz": 6.43, "highest_NQR_line_MHz": 1.71}, "O4": {"Vzz_1e21_V_per_m2": -12.1, "asymmetry": 0.81, "isotope": "17O", "quadrupole_coupling_size_MHz": 7.47, "highest_NQR_line_MHz": 2.04}, "N1": {"Vzz_1e21_V_per_m2": -7.13, "asymmetry": 0.39, "Vzz_axis": "at 85° to the line to its nearest atom, an H", "isotope": "14N", "quadrupole_coupling_size_MHz": 3.52, "highest_NQR_line_MHz": 2.99}, "N2": {"Vzz_1e21_V_per_m2": -4.59, "asymmetry": 0.77, "Vzz_axis": "at 55° to its shortest bond (to C)", "isotope": "14N", "quadrupole_coupling_size_MHz": 2.27, "highest_NQR_line_MHz": 2.14}, "N3": {"Vzz_1e21_V_per_m2": -8.38, "asymmetry": 0.07, "Vzz_axis": "at 54° to its shortest bond (to C)", "isotope": "14N", "quadrupole_coupling_size_MHz": 4.14, "highest_NQR_line_MHz": 3.18}, "H1": {"Vzz_1e21_V_per_m2": 3.11, "asymmetry": 0.18, "isotope": "2H", "quadrupole_coupling_size_MHz": 0.215, "highest_NQR_line_MHz": 0.171}, "H2": {"Vzz_1e21_V_per_m2": 2.75, "asymmetry": 0.03, "isotope": "2H", "quadrupole_coupling_size_MHz": 0.19, "highest_NQR_line_MHz": 0.144}, "H3": {"Vzz_1e21_V_per_m2": 2.76, "asymmetry": 0.02, "isotope": "2H", "quadrupole_coupling_size_MHz": 0.191, "highest_NQR_line_MHz": 0.144}, "H4": {"Vzz_1e21_V_per_m2": 3.29, "asymmetry": 0.2, "isotope": "2H", "quadrupole_coupling_size_MHz": 0.228, "highest_NQR_line_MHz": 0.182}, "H5": {"Vzz_1e21_V_per_m2": 2.8, "asymmetry": 0.04, "isotope": "2H", "quadrupole_coupling_size_MHz": 0.194, "highest_NQR_line_MHz": 0.147}, "H6": {"Vzz_1e21_V_per_m2": 2.85, "asymmetry": 0.09, "isotope": "2H", "quadrupole_coupling_size_MHz": 0.197, "highest_NQR_line_MHz": 0.152}, "H7": {"Vzz_1e21_V_per_m2": 2.74, "asymmetry": 0.03, "isotope": "2H", "quadrupole_coupling_size_MHz": 0.189, "highest_NQR_line_MHz": 0.143}, "H8": {"Vzz_1e21_V_per_m2": 2.65, "asymmetry": 0.06, "isotope": "2H", "quadrupole_coupling_size_MHz": 0.183, "highest_NQR_line_MHz": 0.14}, "H9": {"Vzz_1e21_V_per_m2": 2.83, "asymmetry": 0.03, "isotope": "2H", "quadrupole_coupling_size_MHz": 0.196, "highest_NQR_line_MHz": 0.148}, "H10": {"Vzz_1e21_V_per_m2": 2.8, "asymmetry": 0.02, "isotope": "2H", "quadrupole_coupling_size_MHz": 0.193, "highest_NQR_line_MHz": 0.146}, "H11": {"Vzz_1e21_V_per_m2": 2.71, "asymmetry": 0.06, "isotope": "2H", "quadrupole_coupling_size_MHz": 0.187, "highest_NQR_line_MHz": 0.143}}}, "structure": {"cell": {"a": 7.41, "b": 8.291, "c": 8.926, "alpha": 97.64, "beta": 107.62, "gamma": 102.46}, "sites": [["Zn", "2i", 0.0794, 0.0943, 0.3953], ["C", "2i", 0.0309, 0.7214, 0.3525], ["C", "2i", 0.0484, 0.5616, 0.2632], ["C", "2i", 0.2025, 0.2552, 0.1394], ["C", "2i", 0.3325, 0.0374, 0.7245], ["C", "2i", 0.4178, 0.6088, 0.6687], ["C", "2i", 0.4467, 0.2977, 0.3852], ["C", "2i", 0.4581, 0.9188, 0.164], ["C", "2i", 0.4879, 0.589, 0.8266], ["O", "2i", 0.0229, 0.285, 0.5271], ["O", "2i", 0.072, 0.8537, 0.2989], ["O", "2i", 0.1987, 0.9522, 0.7656], ["O", "2i", 0.3016, 0.0906, 0.5958], ["N", "2i", 0.0149, 0.1926, 0.0448], ["N", "2i", 0.2574, 0.2295, 0.2925], ["N", "2i", 0.3268, 0.3442, 0.0772], ["H", "2i", 0.0191, 0.8109, 0.0753], ["H", "2i", 0.0164, 0.4559, 0.32], ["H", "2i", 0.0524, 0.4672, 0.8609], ["H", "2i", 0.0844, 0.8747, 0.9142], ["H", "2i", 0.1967, 0.5823, 0.2574], ["H", "2i", 0.2662, 0.5527, 0.5927], ["H", "2i", 0.3576, 0.8956, 0.2307], ["H", "2i", 0.391, 0.5151, 0.8779], ["H", "2i", 0.4323, 1.0178, 0.098], ["H", "2i", 0.4307, 0.8034, 0.0757], ["H", "2i", 0.4853, 0.2725, 0.5054]], "relaxed_in": "r²SCAN+rVV10", "starting_structure": "a measured one from the Crystallography Open Database"}, "ground_state": {"method": "r²SCAN+rVV10", "program": "dft", "energy_above_hull_meV_per_atom": 135, "magnetic_order": "none"}, "notes_on_the_results": {"notes": ["By Löwdin's projections, N1's p orbital along the axis of Vzz holds 1.65 electrons, and the two across it 1.29 each on average; N2's p orbital along the axis of Vzz holds 1.57 electrons, and the two across it 1.25 each on average; N3's p orbital along the axis of Vzz holds 1.61 electrons, and the two across it 1.18 each on average. These counts move charge from anions to cations, so they compare only between sites with like neighbours, and to about 0.03 electron. In our tests such counts followed large changes of a gradient, but not always those of about 10%.", "Where the asymmetry is near 1, Vzz's sign and axis say little.", "The remaining notes are on the crystal's structure and ground state.", "Its volume ends 6% smaller than in the measured structure from which it began. The calculation leaves out thermal and zero-point expansion."]}, "run_times": {"this_property": ["r²SCAN+rVV10 single point with electric field gradients (54 atoms, 96 k-points): 40 s on 16 vCPUs (Intel Xeon).", "r²SCAN+rVV10 single point (54 atoms, 96 k-points): 24 s on 16 vCPUs (AMD EPYC).", "Together these used 17 vCPU-minutes."]}}